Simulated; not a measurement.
{"formula": "NaSmTe2", "space_group": "R-3m", "property": "effective masses", "method": {"name": "r²SCAN+rVV10 without spin–orbit coupling or phonons, as the bare bands' conductivity masses, averaged over each edge's carriers at 300 K", "program": "Our DFT code and BoltzTraP2 26.3.1", "known_error": "We have no test with 4f electrons in the core, and in our tests against HSE06 with spin–orbit coupling, r²SCAN's mean masses were 8% off for the electrons of 12 semiconductors and 13% off for the holes of nine, which were mostly too light."}, "notes": ["A carrier's mass is the harmonic mean over directions.", "The distance to the next band is the least at one k-point, among the states within 0.1 eV of the edge.", "Spin–orbit coupling on its heavy atoms can change the masses markedly.", "Real 4f levels, which are left out, can lie within the gap, and then take the place of a band edge.", "Spin–orbit coupling splits a degenerate valence top, and can make the holes' density-of-states mass lighter.", "Coordinates of k are in the reciprocal axes of the conventional cell.", "The remaining notes are on the crystal's structure and ground state.", "Sm is calculated as trivalent, with its 4f electrons held in the core, so their moment and levels are left out. Its PAW file is pslibrary's, regenerated with an added f projector that was set by agreement with VASP.", "The gap in r²SCAN+rVV10 is typically 20 to 30% too narrow, by our tests.", "With spin–orbit coupling a gap in r²SCAN+rVV10 is usually too narrow, so it needn't be nearer the real one than the gap without.", "The ground state's values with spin–orbit coupling are our DFT code's without it, plus the changes that VASP finds in r²SCAN, since our DFT code can't add it with our PAW files that hold 4f electrons in the core."], "caution": "The crystal's structure or ground state is in some doubt; see the notes after the results.", "structure": {"cell": {"a": 4.469, "c": 22.27}, "sites": [["Na", "3a", 0, 0, 0], ["Sm", "3b", 0, 0, 0.5], ["Te", "6c", 0, 0, 0.2467]], "relaxed_in": "r²SCAN+rVV10", "starting_structure": "a calculated one from the Materials Project"}, "values": {"electron_mass_mₑ": 0.44, "electron_masses_by_direction_mₑ": {"in the ab plane": 0.39, "along c": 0.58}, "electron_density_of_states_mass_mₑ": 1.2, "effective_density_of_conduction_states_at_300_K_per_cm3": 3.2e+19, "conduction_bottom_at": "zone-boundary point k = (0, 0.5, 1)", "distance_to_the_next_conduction_band_eV": 2.12, "hole_mass_mₑ": 0.57, "hole_masses_by_direction_mₑ": {"in the ab plane": 0.43, "along c": 1.8}, "hole_density_of_states_mass_mₑ": 1.1, "effective_density_of_valence_states_at_300_K_per_cm3": 2.9e+19, "valence_top_at": "Γ", "distance_to_the_next_valence_band_eV": 0.0}, "ground_state": {"method": "r²SCAN+rVV10", "program": "our DFT code", "energy_above_hull_meV_per_atom": 0, "magnetic_order_without_4f_moments": "none"}, "notes_on_the_results": {"notes": ["Two bands meet at the valence top.", "The remaining notes are on the crystal's structure and ground state.", "The ground state's band edges weren't searched for again with spin–orbit coupling, so its gap with that may be too wide."]}, "run_times": {"this_property": ["Our DFT code, r²SCAN+rVV10 single point with band energies, 4 runs (4 atoms, 75 k-points): from 6 s (bands at 58 k-points) to 14 s (bands at 254 k-points) on 4 vCPUs (AMD EPYC), summing to 44 s.", "Our DFT code, r²SCAN+rVV10 single point with band energies, 2 runs (4 atoms, 75 k-points, bands at 320 k-points): 6 to 9 s each on 16 vCPUs (AMD EPYC).", "BoltzTraP2, band interpolation and Boltzmann transport (4 atoms, 4 bands, 749 irreducible k-points): 48 s on 4 vCPUs (Intel Xeon).", "Together these used 10 vCPU-minutes."]}}